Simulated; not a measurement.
{"formula": "Ti2AgC", "space_group": "P6_3/mmc", "property": "orbital make-up of the electronic states", "method": {"name": "r²SCAN, with Löwdin's projections of the states", "program": "our DFT code", "known_error": "In our tests on 61 crystals, our DFT code and VASP agreed within 0.05 eV on a centre and 1 point on a share nine times in ten, but another choice of orbitals often changes a share by 10 to 60% of itself, and typically moves a centre by 0.1 eV, or by 0.3 for an early metal's d and 0.7 for a metal's p."}, "notes": ["Our DFT code projects the states on free atoms' orbitals, made orthogonal by Löwdin's method, and our own script averages over energy, so counts and shares are approximate.", "A shell's centre is the mean energy of the middle 80% of its filled states, over all its element's atoms, and its marks are the means around their 10% and 90% points. Its count includes its share of the bonds, so a formally empty shell has one too.", "Energies are from the Fermi level, and states are counted down to −12 eV, or −17 for Ti 3d and C 2p. A shell may have gaps between its marks, so its centre is a mean and needn't be a level. Weight in a distant band can pull a mark far out, and the centre too.", "Densities of states are of both spins, and are converged to about 5%, except beside narrow peaks and in dips. Those at the Fermi level are averaged over about 0.1 eV, so beside a steep edge they take in its tail.", "The rest of the states lies in shells that aren't named, such as most elements' outer s, or in no orbital, as between the atoms. Most metals' empty p shells aren't projected on, so their neighbours' counts and shares take in part of that weight."], "caution": "The crystal's structure or ground state is in some doubt; see the notes after the results.", "structure": {"cell": {"a": 3.042, "c": 14.092}, "sites": [["Ti", "4f", "1/3", "2/3", 0.582], ["Ag", "2c", "1/3", "2/3", 0.25], ["C", "2a", 0, 0, 0]], "relaxed_in": "r²SCAN", "starting_structure": "a calculated one, made by putting other elements into a structure from the Materials Project or the Crystallography Open Database and relaxing it with the learned potential PET-OMat"}, "values": {"filled_shells": {"Ti 3d": {"electrons_per_atom": 2.8, "centre_eV": -2.25, "lower_mark_eV": -6.4, "upper_mark_eV": -0.3}, "Ag 4d": {"electrons_per_atom": 9.8, "centre_eV": -4.89, "lower_mark_eV": -5.7, "upper_mark_eV": -3.9}, "C 2p": {"electrons_per_atom": 3.4, "centre_eV": -3.57, "lower_mark_eV": -5.1, "upper_mark_eV": -2.5}}, "states_at_the_fermi_level_per_eV_per_atom": 0.62, "mean_states_per_eV_per_atom_in_ranges_from_the_fermi_level": {"−1.5 to 0 eV": 0.61, "−0.3 to 0 eV": 0.68, "0 to 0.3 eV": 0.61, "0 to 1.5 eV": 0.6}, "shares_at_the_fermi_level_percent": {"Ti 3d": 78, "C 2p": 3, "Ag 4d": 3, "the rest": 17}, "states_at_the_fermi_level_per_eV_per_atom_of_its_element": {"Ti 3d": 0.96, "Ag 4d": 0.064, "C 2p": 0.07}}, "ground_state": {"method": "r²SCAN", "program": "our DFT code", "energy_above_hull_meV_per_atom": 55, "magnetic_order": "ferromagnetic", "kind_of_order_is_decided_in_this_method": false}, "notes_on_the_results": {"notes": ["Within 1.5 eV of the Fermi level the density of states, per eV and atom and averaged over about 0.1 eV, is highest (0.82) at −0.40 eV. Within 1.5 eV of the Fermi level it is lowest (0.20) at the lower end of that range.", "The remaining notes are on the crystal's structure and ground state.", "The magnetic order is undecided, since a rougher run with opposed spins, which are slight within the atomic spheres, ended near or below parallel spins and wasn't followed up. DFT often gives a metal weak moments that the real one lacks, so this one's may not be real."]}, "run_times": {"this_property": ["Our DFT code, r²SCAN single point with density of states (8 atoms, 507 k-points, 3,125-point k-mesh for the density of states, spin-polarised): 15 s on 16 vCPUs (AMD EPYC)."]}}